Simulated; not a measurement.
{"formula": "CaAuAl", "space_group": "P4/nmm", "property": "orbital make-up of the electronic states", "method": {"name": "r²SCAN, with Löwdin's projections of the states", "program": "our DFT code", "known_error": "In our tests on 61 crystals, our DFT code and VASP agreed within 0.05 eV on a centre and 1 point on a share nine times in ten, but another choice of orbitals often changes a share by 10 to 60% of itself, and typically moves a centre by 0.1 eV, or by 0.3 for an early metal's d and 0.7 for a metal's p."}, "notes": ["Our DFT code projects the states on free atoms' orbitals, made orthogonal by Löwdin's method, and our own script averages over energy, so counts and shares are approximate.", "A shell's centre is the mean energy of the middle 80% of its filled states, over all its element's atoms, and its marks are the means around their 10% and 90% points. Its count includes its share of the bonds, so a formally empty shell has one too.", "Energies are from the Fermi level, and states are counted down to −12 eV, or −17 for Al 3p. A shell may have gaps between its marks, so its centre is a mean and needn't be a level. Weight in a distant band can pull a mark far out, and the centre too.", "Densities of states are of both spins, and are converged to about 5%, except beside narrow peaks and in dips. Those at the Fermi level are averaged over about 0.1 eV, so beside a steep edge they take in its tail.", "The rest of the states lies in shells that aren't named, such as most elements' outer s, or in no orbital, as between the atoms. Most metals' empty p shells aren't projected on, so their neighbours' counts and shares take in part of that weight.", "The empty d shell of Ca is projected on for the shares, and not for the counts.", "The d shell of Ca is wide enough to take in part of the neighbours' states, so its weight at the Fermi level can be too high.", "These states are calculated without spin–orbit coupling, which would split Au 5d."], "caution": "The crystal's structure or ground state is in some doubt; see the notes after the results.", "structure": {"origin_choice": 2, "cell": {"a": 4.341, "c": 7.052}, "sites": [["Ca", "2c", 0.25, 0.25, 0.3479], ["Au", "2c", 0.25, 0.25, 0.795], ["Al", "2a", 0.75, 0.25, 0]], "relaxed_in": "r²SCAN", "starting_structure": "a calculated one from the Alexandria database"}, "values": {"filled_shells": {"Au 5d": {"electrons_per_atom": 9.7, "centre_eV": -5.35, "lower_mark_eV": -6.2, "upper_mark_eV": -4.5}, "Al 3p": {"electrons_per_atom": 2.6, "centre_eV": -3.3, "lower_mark_eV": -7.2, "upper_mark_eV": -0.4}}, "states_at_the_fermi_level_per_eV_per_atom": 0.48, "mean_states_per_eV_per_atom_in_ranges_from_the_fermi_level": {"−1.5 to 0 eV": 0.45, "−0.3 to 0 eV": 0.47, "0 to 0.3 eV": 0.42, "0 to 1.5 eV": 0.36}, "shares_at_the_fermi_level_percent": {"Al 3p": 35, "Ca 3d": 35, "Au 5d": 5, "the rest": 25}, "states_at_the_fermi_level_per_eV_per_atom_of_its_element": {"Ca 3d": 0.5, "Au 5d": 0.07, "Al 3p": 0.51}}, "ground_state": {"method": "r²SCAN", "program": "our DFT code", "energy_above_hull_meV_per_atom": 38, "magnetic_order": "none"}, "notes_on_the_results": {"notes": ["Within 1.5 eV of the Fermi level the density of states, per eV and atom and averaged over about 0.1 eV, is highest (0.57) at −0.50 eV. It stays above half of that from −1.93 to +1.43 eV, which reaches beyond those 1.5 eV. Within 1.5 eV of the Fermi level it is lowest (0.27) at the upper end of that range.", "The remaining notes are on the crystal's structure and ground state.", "The crystal lies 38 meV per atom above another structure of this formula, one from the Materials Project in space group Pnma."]}, "run_times": {"this_property": ["Our DFT code, r²SCAN single point with density of states, 2 runs (6 atoms, 320 k-points, 2,250-point k-mesh for the density of states): 15 to 17 s each on 4 vCPUs (AMD EPYC).", "Of these, the runs added for the analysis of the shells (methods run: r²SCAN) used 68 vCPU-seconds.", "Of these, the runs added for the analysis of the Fermi level (methods run: r²SCAN) used 60 vCPU-seconds.", "A calculation may also rest on runs that weren't added for it."]}}